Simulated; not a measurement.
{"formula": "Ca2LaAg", "space_group": "Cmcm", "property": "a calculation that gave no result", "of": {"calculation": "magnetocrystalline anisotropy", "settings": {"functional": "r2SCAN", "self-consistent": false}}, "method": {"name": "magnetocrystalline anisotropy, for the crystal as relaxed in r²SCAN", "program": "dft"}, "notes": ["The remaining notes are on the crystal's structure and ground state.", "r²SCAN can give a metal moments that are too large, or that the real one lacks, and can choose the wrong order."], "caution": "The crystal's structure or ground state is in some doubt; see the notes after the results.", "structure": {"cell": {"a": 3.97, "b": 13.256, "c": 10.416}, "sites": [["Ca", "8f", 0, 0.1399, 0.0646], ["La", "4c", 0, 0.4333, 0.25], ["Ag", "4c", 0, 0.7508, 0.25]], "relaxed_in": "r²SCAN", "starting_structure": "a calculated one from the Alexandria database"}, "ground_state": {"method": "r²SCAN", "program": "dft", "energy_above_hull_meV_per_atom": 59, "magnetic_order": "ferromagnetic", "kind_of_order_is_decided_in_this_method": false}, "notes_on_the_results": {"notes": ["The anisotropy is not settled, since the spins' response to spin–orbit coupling could not be solved.", "The remaining notes are on the crystal's structure and ground state.", "The magnetic order is undecided, since a rougher run with opposed spins, which are slight within the atomic spheres, ended near or below parallel spins and wasn't followed up."]}, "run_times": {"this_calculation": ["r²SCAN single point with force-theorem magnetic anisotropy, stopped by an error (8 atoms, 192 k-points, spin-polarised): 95 s on 16 vCPUs (Intel Xeon)."]}}